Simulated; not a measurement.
{"material": "amorphous Sn₆₅In₂₅Ga₁₀ oxide", "nominal_atomic_percent": {"Ga": 3.54, "In": 8.85, "O": 64.6, "Sn": 23.01}, "how_its_cells_were_made": "The learned potential PET-MAD-S 1.6 cooled 6 melts of about 100 atoms (starting temperature 3600 to 3900 K) at 78 to 85 K/ps, with its pressure corrected to DFT's, to 45% of their starting temperature, and then to 300 K in a few ps. VASP, in r²SCAN+rVV10 without spin, then relaxed each glass's atoms and volume at 0 K. Springs kept the hot anions from pairing. So fast a quench leaves more disorder than a real glass has, and the composition may really crystallise or unmix.", "cell": "Number 6 of 6. One cell's values scatter about the glass's.", "atoms_in_the_cell": {"Ga": 3, "In": 9, "O": 64, "Sn": 23}, "structure": {"method": "A learned potential's quench, last relaxed in r²SCAN+rVV10 by our DFT code.", "cubic_cell_side_angstrom": 10.753, "positions_angstrom": {"Ga": [[10.39, 9.8, 2.03], [3.1, 1.01, 7.25], [3.25, 9.33, 5.84]], "In": [[10.34, 5.3, 8.03], [8.68, 8.54, 5.05], [4.93, 2.41, 3.23], [2.69, 8.91, 2.73], [10.39, 2.38, 10.13], [6.23, 0.7, 5.51], [9.82, 5.26, 2.92], [5.98, 9.75, 2.87], [5.35, 9.85, 8.41]], "O": [[2.4, 2.88, 3.43], [3.04, 5.6, 1.3], [7.73, 3.61, 6.54], [1.23, 2.9, 0.77], [10.54, 4.09, 6.2], [9.96, 9.65, 6.45], [10.0, 6.94, 4.48], [4.79, 4.48, 3.32], [5.89, 5.25, 0.66], [4.43, 10.59, 6.61], [3.22, 8.99, 8.81], [2.06, 10.58, 0.8], [2.64, 2.65, 6.73], [3.01, 6.84, 3.84], [3.68, 3.6, 10.26], [9.1, 1.55, 7.29], [9.81, 3.2, 3.56], [8.22, 5.66, 1.59], [5.45, 5.45, 5.86], [10.42, 0.91, 1.83], [4.46, 8.92, 1.54], [9.3, 8.93, 0.83], [1.92, 10.49, 6.6], [5.43, 3.33, 8.04], [8.82, 0.84, 9.83], [9.89, 9.8, 3.79], [9.06, 3.13, 0.87], [1.89, 0.05, 3.46], [8.71, 6.48, 7.21], [8.01, 1.49, 4.43], [5.83, 0.05, 10.25], [6.6, 0.74, 7.61], [2.82, 4.75, 5.32], [5.04, 0.52, 3.75], [6.97, 7.3, 5.24], [6.9, 5.48, 9.08], [0.28, 1.63, 5.28], [0.73, 4.03, 9.22], [5.14, 2.55, 5.36], [7.94, 4.96, 4.14], [9.29, 6.48, 9.76], [3.65, 7.63, 6.46], [6.81, 3.01, 2.35], [8.88, 3.69, 9.03], [1.12, 6.59, 7.09], [7.06, 9.72, 4.63], [1.55, 6.6, 9.78], [1.62, 8.69, 4.84], [6.06, 8.03, 7.84], [0.19, 5.69, 1.08], [8.29, 9.3, 8.87], [0.89, 8.39, 1.77], [4.31, 8.97, 4.3], [6.54, 2.84, 10.18], [7.53, 0.16, 1.8], [4.32, 6.72, 9.85], [0.96, 5.09, 3.86], [0.65, 0.88, 8.89], [0.3, 9.06, 9.43], [6.79, 8.15, 10.71], [3.91, 1.71, 1.48], [5.78, 6.93, 2.83], [3.48, 0.87, 9.08], [3.6, 5.2, 7.98]], "Sn": [[1.16, 6.75, 5.1], [9.21, 2.62, 5.52], [7.41, 2.43, 8.27], [1.78, 4.73, 0.01], [10.73, 7.51, 0.09], [9.75, 10.56, 8.24], [7.63, 7.38, 8.83], [6.6, 5.02, 2.65], [7.46, 5.52, 5.97], [7.76, 10.07, 10.74], [4.28, 3.92, 6.48], [8.58, 1.92, 2.47], [7.99, 4.57, 10.65], [4.74, 1.82, 10.44], [1.92, 10.25, 9.65], [5.01, 4.82, 9.44], [1.39, 3.31, 5.22], [4.96, 7.15, 4.86], [2.88, 4.96, 3.14], [1.84, 1.45, 1.98], [0.55, 10.42, 5.06], [5.2, 7.22, 0.82], [2.87, 7.04, 8.28]]}}, "density": {"method": "The volume that VASP's r²SCAN+rVV10 gave after the learned potential's quench.", "known_error": "It was 4% from the measured density (root mean square) in 45 oxide glasses and dense films.", "g_per_cm3": 6.67}, "thermal_conductivity": {"method": "Calculated by the harmonic theory of Allen and Feldman, in r²SCAN+rVV10 without spin, by our plane-wave PAW DFT code. That relaxed the cell's atoms again at its volume, to 0.003 eV/Å, and found its force constants by perturbation theory, at 500 eV and Γ. They were interpolated to 4×4×4 wavevectors, with the long-ranged forces of the Born charges. A mode's diffusivity sums its couplings to the others by the heat flux, and we gave that sum's delta function a Gaussian's standard deviation of 1.1 meV, which is four spacings of the lower half of the modes. The modes have Bose–Einstein statistics, and the structure is frozen at every temperature. Anharmonicity, the long free paths of sound waves, any electrons' heat and a film's interfaces are left out.", "known_error": "It usually reads low, and it failed its check on films. For about 55 bulk oxide glasses at room temperature, it gave a median 0.8 of the measured value, and 0.65 to 1.1 for eight in ten. About a quarter of those were measured as diffusivities, which we multiplied by our own heat capacities. For 19 oxide and nitride films the median was 0.8 too, but that range was 0.5 to 1.6, and it predicted the changes between one laboratory's films no better than assuming none. In–Zn and In–Ga–Zn oxides read 0.45 to 0.75, and no oxide of Hf or Zr could be checked. Other temperatures are nearly unchecked, and the cold values can be much lower still, as Si₃N₄'s was at 100 K.", "at_300_k_w_per_m_k": 0.829, "along_x_y_and_z_at_300_k_w_per_m_k": [0.835, 0.833, 0.82], "by_temperature_w_per_m_k": {"100 K": 0.44, "150 K": 0.592, "200 K": 0.7, "250 K": 0.776, "300 K": 0.829, "400 K": 0.895, "500 K": 0.931, "600 K": 0.953}}, "dielectric_response": {"method": "Perturbation theory in r²SCAN+rVV10 by our DFT code, on a shifted 2×2×2 mesh, with the ions' part from the harmonic modes at Γ. One soft mode can dominate that part in a cell.", "known_error": "These weren't themselves checked against measurements. In 356 oxide cells both constants were a median 2% above those of a method in VASP, whose static constant erred by about 25% against measured oxides. That one was 1.6 to 1.8 times too high for five of nine films with much La or Zr, and only 0.4 to 0.6 of the four highest measured constants, those of Nb₂O₅, SrTa₂O₆, LaLuO₃ and a bismuth borate.", "electronic_dielectric_constant": 4.39, "static_dielectric_constant": 20.0, "mean_born_charges_e": {"Ga": 2.92, "In": 3.41, "O": -2.1, "Sn": 4.14}}, "run_times": ["r²SCAN+rVV10 relaxation, perturbation theory with a field and Allen–Feldman sums in our DFT code (99 atoms): 729 s on 16 vCPUs (AMD EPYC)."]}